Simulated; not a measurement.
{"formula": "Na4Be(NH2)6", "space_group": "Fdd2", "property": "refractive index and optical absorption", "method": {"name": "r²SCAN by independent particles, moved to HSE06's gap, without excitons, local fields, phonons or spin–orbit coupling", "program": "dft", "known_error": "In our tests on 54 crystals with direct gaps over 1.2 eV, it missed the refractive index measured below the gap by 3% on average, while Abbe numbers were about a quarter too high, and absorption near the edge was often only half the measured."}, "notes": ["The onsets share the error of HSE06's gap. In our tests on 150 semiconductors to which it gave 1 to 4 eV, HSE06 missed the measured gap by 0.3 eV on average, and was up to about 1 eV too narrow in ionic ones.", "The remaining notes are on the crystal's structure and ground state.", "The gap in r²SCAN is typically 20 to 30% too narrow, by our tests."], "structure": {"cell": {"a": 7.762, "b": 21.484, "c": 10.081}, "sites": [["Na", "16b", 0.0175, 0.1008, 0], ["Na", "16b", 0.0515, 0.2536, 0.4276], ["Be", "8a", 0, 0, 0.8224], ["N", "16b", -0.0016, 0.4149, 0.7333], ["N", "16b", 0.0074, 0.434, 0.2228], ["N", "16b", 0.0693, 0.2572, 0.1779], ["H", "16b", 0.0087, 0.2154, 0.1901], ["H", "16b", 0.0121, 0.4419, 0.1231], ["H", "16b", 0.0214, 0.0739, 0.3307], ["H", "16b", 0.0271, 0.2144, 0.6454], ["H", "16b", 0.0909, 0.0971, 0.7317], ["H", "16b", 0.0955, 0.383, 0.7405]], "relaxed_in": "r²SCAN", "starting_structure": "a calculated one from the Open Quantum Materials Database"}, "values": {"refractive_index_at_long_wavelengths": 1.58, "electronic_permittivity": 2.48, "refractive_index_at_589_nm": 1.6, "refractive_index_at_589_nm_by_polarisation": {"along a": 1.61, "along b": 1.6, "along c": 1.6}, "birefringence_at_long_wavelengths": 0.007, "birefringence_at_589_nm": 0.01, "abbe_number": 31, "onset_of_direct_absorption_at_1_per_μm_eV": 3.77, "onset_above_band_gap_eV": 0.1, "onset_of_direct_absorption_at_10_per_μm_eV": 5.41, "direct_absorption_at_589_nm_per_μm": 0, "efficiency_of_an_ideal_solar_cell_0.5_μm_thick_by_direct_absorption_percent": 0.4}, "ground_state": {"method": "r²SCAN", "program": "dft", "energy_above_hull_meV_per_atom": 0, "magnetic_order": "none"}, "notes_on_the_results": {"notes": ["Every transition is moved up by 0.91 eV, which makes the least direct gap 3.67 eV, as in HSE06. That is also its band gap.", "The transition across r²SCAN's least direct gap, at Γ, is weak: its Kane energy 2|p|²/m is 0.61 eV, as a mean over polarisations (1.8 along a, 0.00 along b and 0.00 along c). No transition at that point up to 3.0 eV higher has a mean Kane energy of 1 eV.", "Some polarisation reaches 1 per μm at 3.69 eV, and at 4.40 eV all of them do, a spread of 0.72 eV. By axis, it is first reached at 3.69 eV along a, 3.90 eV along b and 4.40 eV along c.", "Up to 11 eV, the mean ε₂, smoothed by 0.1 eV, has peaks of 0.59 at 5.4 eV, 1.7 at 8.2 eV and 2.1 at 10.6 eV."]}, "run_times": {"this_property": ["HSE06 single point with band energies (46 atoms, 32 k-points, bands at 1 k-point): 25 s on 16 vCPUs (AMD EPYC).", "r²SCAN single point with independent-particle optics (46 atoms, 48 k-points, 24-point k-mesh for the optics, 186 bands, k·p interpolation between the k-points): 49 s on 16 vCPUs (Intel Xeon).", "r²SCAN single point with independent-particle optics (46 atoms, 48 k-points, 1 k-point for the optics, 63 empty bands): 24 s on 16 vCPUs (Intel Xeon).", "Together these used 26 vCPU-minutes."]}}